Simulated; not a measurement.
{"series": "Loss of NMe2 from Al(NMe2)ₙH₃₋ₙ as a radical, in the gas", "what_changes": "the number of NMe2 ligands, n", "about": "These values are gathered from the members' own records, and the series may have further members that aren't given here. A pair of members is compared in the methods that have both. The methods disagree on it if two put it in opposite orders, each by more than any stated margin, and it's otherwise too close to tell if one is within that margin. Signs are counted likewise. A percentage is null where the mean size is within the margin. Agreement between methods doesn't show that they're right.", "quantities": [{"quantity": "the reaction's enthalpy at 298 K, in kJ/mol", "methods_and_checks": ["Single points, in Gaussian bases, on PBE0-D3(BJ) structures, with shared vibrational and spin–orbit terms. CCSD(T) is in a triple-zeta basis, with MP2's correction to quadruple zeta. A member may never have been made. The check that follows covers only the members that are marked as within it. On 36 measured main-group bond enthalpies (nearly all to H, halogens or alkyls, and none of them to Ga or In), ωB97M-V is off by a mean of 10 kJ/mol (3.1%), and passes the marks that were set beforehand."], "members": [{"member": "AlH2(NMe2)", "ωB97M-V": 405.1, "PBE0-D3(BJ)": 378.1, "r²SCAN-D4": 371.0, "ωB97M(2)": 406.6, "CCSD(T)": 403.7}, {"member": "AlH(NMe2)2", "ωB97M-V": 390.7, "PBE0-D3(BJ)": 360.0, "r²SCAN-D4": 350.2, "ωB97M(2)": 387.5, "CCSD(T)": 386.0}, {"member": "Al(NMe2)3", "ωB97M-V": 397.7, "PBE0-D3(BJ)": 364.9, "r²SCAN-D4": 353.9, "ωB97M(2)": 390.4, "CCSD(T)": 390.0}], "agreement": {"margin": 4.0, "all methods": {"on_each_member's_sign": {"agree": 3, "disagree": 0}, "on_each_pair's_order": {"agree": 2, "disagree": 0, "too_close_to_tell": 1}}, "PBE0-D3(BJ) against ωB97M-V": {"on_each_member's_sign": {"agree": 3, "disagree": 0}, "on_each_pair's_order": {"agree": 3, "disagree": 0}, "mean_difference": -30.2, "mean_absolute_difference_as_percent_of_the_mean_size": 7.6, "mean_absolute_difference_in_changes_between_members_as_percent_of_their_mean_size": 40.3}, "r²SCAN-D4 against ωB97M-V": {"on_each_member's_sign": {"agree": 3, "disagree": 0}, "on_each_pair's_order": {"agree": 2, "disagree": 0, "too_close_to_tell": 1}, "mean_difference": -39.5, "mean_absolute_difference_as_percent_of_the_mean_size": 9.9, "mean_absolute_difference_in_changes_between_members_as_percent_of_their_mean_size": 67.4}, "ωB97M(2) against ωB97M-V": {"on_each_member's_sign": {"agree": 3, "disagree": 0}, "on_each_pair's_order": {"agree": 2, "disagree": 0, "too_close_to_tell": 1}, "mean_difference": -3.0, "mean_absolute_difference_as_percent_of_the_mean_size": 1.0, "mean_absolute_difference_in_changes_between_members_as_percent_of_their_mean_size": 61.1}, "CCSD(T) against ωB97M-V": {"on_each_member's_sign": {"agree": 3, "disagree": 0}, "on_each_pair's_order": {"agree": 2, "disagree": 0, "too_close_to_tell": 1}, "mean_difference": -4.6, "mean_absolute_difference_as_percent_of_the_mean_size": 1.2, "mean_absolute_difference_in_changes_between_members_as_percent_of_their_mean_size": 43.7}}}, {"quantity": "the length of the bond that breaks, in Å", "methods_and_checks": ["Relaxed in PBE0-D3(BJ), in the DFT code. On 33 measured gas-phase bond lengths, PBE0-D3(BJ) is off by a mean of 0.009 Å (0.5%), and passes the marks that were set beforehand."], "members": [{"member": "AlH2(NMe2)", "PBE0-D3(BJ)": 1.771}, {"member": "AlH(NMe2)2", "PBE0-D3(BJ)": 1.777}, {"member": "Al(NMe2)3", "PBE0-D3(BJ)": 1.777}]}]}